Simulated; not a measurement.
{"formula": "Sr6ZrO8", "space_group": "Fm-3m", "property": "thermal expansion", "method": {"name": "the quasi-harmonic approximation to first order (Grüneisen's relation), by finite displacements in r²SCAN", "program": "The DFT code for the forces and stresses, with our own scripts for the phonons and their sums", "known_error": "In our test of r²SCAN on 31 insulators without moments, mostly simple and all bonded in three dimensions, the mean coefficient near 300 K was typically 9% from the measured one, and nine in ten were within 20%."}, "notes": ["The phonons are frozen waves at 2 special wavevectors, in supercells of up to 30 atoms, with the crystal pulled and pushed by up to 0.8%.", "The modes and the stiffness are kept as at 0 K, so above 300 K a real crystal's coefficient usually rises further than these do.", "The full quasi-harmonic approximation, which lets the crystal soften as it swells, tends to overshoot in insulators. Here the full approximation takes each frequency as a straight line in the strain. In our test on seven cubic crystals, a fifth to a third of its rise over the first-order value came from that simplification.", "In our test, a finer set of wavevectors typically moved the Grüneisen parameter of a group of modes by under 0.1, but by up to 0.4, and its mean frequency by up to 6%.", "The listed modes are at the volume of 0 K, and their Grüneisen parameters are for pressure from all sides. A single mode's is less sure than a group's, above all at a low frequency.", "Left out are defects, melting and other changes of phase, and any anharmonicity beyond the modes' shift with strain.", "A mean coefficient is over the directions, and at one temperature unless a range is named. The bulk moduli are Reuss's bound. Those at 0 and 300 K are the static lattice's at those temperatures' volumes, so they have only the softening that comes from swelling. The modes are grouped by frequency, and their Grüneisen parameters are weighted by heat capacity. Those, the thermal pressures and any compliances are at the volume of 0 K with zero-point motion, and the mean coefficient is the thermal pressure over three times the modulus there.", "The remaining notes are on the crystal's structure and ground state.", "The gap in r²SCAN is typically 20 to 30% too narrow, by our tests."], "structure": {"cell": {"a": 10.145}, "sites": [["Sr", "24d", 0, 0.25, 0.25], ["Zr", "4a", 0, 0, 0], ["O", "8c", 0.25, 0.25, 0.25], ["O", "24e", 0.211, 0, 0]], "relaxed_in": "r²SCAN", "starting_structure": "a calculated one from the Alexandria database"}, "values": {"mean_linear_expansion_at_300_K_1e-6_per_K": 10.8, "mean_linear_expansion_by_temperature_1e-6_per_K": {"100 K": 5.5, "200 K": 9.4, "300 K": 10.8, "400 K": 11.4, "500 K": 11.7, "700 K": 12.0, "1000 K": 12.2, "1300 K": 12.2}, "mean_linear_expansion_from_300_to_1000_K_1e-6_per_K": 11.8, "fully_quasi_harmonic_expansion_at_300_K_1e-6_per_K": 11.4, "mean_gruneisen_parameter_at_300_K": 1.44, "mean_frequency_by_half_of_the_modes_cm-1": {"lower": 149, "upper": 363}, "gruneisen_parameter_by_half_of_the_modes": {"lower": 1.5, "upper": 1.4}, "part_of_mean_expansion_by_half_of_the_modes_1e-6_per_K": {"lower": 6.2, "upper": 4.7}, "thermal_pressure_at_300_K_MPa_per_K": 2.9, "zero_point_swelling_percent_of_volume": 0.64, "volume_at_300_K_Å3_per_atom": 17.62, "density_at_300_K_g_per_cm3": 4.68, "static_bulk_modulus_GPa": 93, "bulk_modulus_at_0_K_GPa": 91, "bulk_modulus_at_300_K_GPa": 89, "heat_capacity_at_constant_pressure_at_300_K_J_per_K_mol_atoms": 21.9, "specific_heat_at_300_K_J_per_g_K": 0.441, "calculated_wavevectors": [{"at": "L", "percent_of_zone": 50.0, "modes_as_cm-1_and_gruneisen_parameter": [[68, 2.0], [68, 2.0], [73, 0.2], [93, 1.8], [93, 1.8], [114, 0.9], [114, 0.9], [125, 1.3], [126, 2.5], [146, 1.2], [146, 1.2], [150, 2.1], [150, 2.1], [157, 1.1], [157, 1.1], [174, 1.11], [177, 1.52], [205, 2.52], [205, 2.52], [206, 0.68], [212, 1.34], [257, 2.56], [258, 2.52], [258, 2.52], [282, 1.97], [285, 1.97], [285, 1.97], [302, 1.37], [302, 1.37], [304, 1.7], [304, 1.7], [305, 1.74], [329, 1.3], [369, 1.07], [369, 1.07], [383, 0.98], [383, 0.98], [395, 0.85], [397, 0.98], [397, 0.98], [423, 0.91], [423, 0.91], [459, 1.13], [516, 0.84], [569, 0.56]]}, {"at": "X", "percent_of_zone": 50.0, "modes_as_cm-1_and_gruneisen_parameter": [[75, -0.9], [75, -0.9], [76, 2.7], [101, 0.2], [101, 0.2], [118, 2.0], [118, 2.0], [124, 2.1], [134, 1.3], [134, 1.3], [143, 2.3], [148, 0.5], [149, 1.9], [164, 2.0], [173, 1.29], [173, 1.29], [189, 0.84], [197, 2.37], [197, 2.37], [200, 1.59], [209, 1.26], [242, 2.79], [242, 2.79], [271, 2.34], [285, 1.84], [285, 1.84], [287, 1.83], [287, 1.83], [291, 1.84], [308, 1.58], [308, 1.58], [329, 1.67], [348, 1.1], [348, 1.1], [366, 1.21], [379, 0.9], [379, 0.9], [380, 0.95], [385, 0.87], [435, 1.05], [442, 1.02], [442, 1.02], [459, 0.7], [465, 0.91], [568, 0.56]]}]}, "ground_state": {"method": "r²SCAN", "program": "dft", "energy_above_hull_meV_per_atom": 19, "magnetic_order": "none"}, "notes_on_the_results": {"notes": ["The wavevectors were chosen by the learned potentials PET-OMAD and PET-MAD, which give 11.7 and 12.7 × 10⁻⁶/K for the mean coefficient at 300 K, on structures that the potentials relaxed and DFT didn't. In our tests such a set typically missed a denser one's mean coefficient by 1%, and one time in ten by 4%.", "Modes with a negative Grüneisen parameter cancel 2% of what the rest adds to the mean coefficient.", "In DFT the crystal has no imaginary mode at the wavevectors that were calculated for these numbers, near the volume that zero-point motion gives it. It is stable throughout the zone in the learned potentials PET-OMAD, PET-MAD and PET-OMat, on structures that the potentials relaxed and DFT didn't.", "A separate calculation of its harmonic spectrum, by frozen waves, found no imaginary mode at its own wavevectors."]}, "run_times": {"this_property": ["The learned potential PET-OMAD, relaxation, and quasi-harmonic phonons in supercells (15-atom unit cell): 67 s on 4 vCPUs (AMD EPYC).", "The learned potential PET-MAD, relaxation, and quasi-harmonic phonons in supercells (15-atom unit cell): 85 s on 4 vCPUs (AMD EPYC).", "The learned potential PET-OMat, relaxation, and quasi-harmonic phonons in supercells (15-atom unit cell): 67 s on 4 vCPUs (AMD EPYC).", "r²SCAN single point, 8 runs (15 atoms, 5×5×5 k-mesh): 6 to 12 s each on 4 vCPUs (AMD EPYC), summing to 73 s.", "r²SCAN single point, 22 runs (30 atoms, 24 k-points): 9 to 16 s each on 16 vCPUs (AMD EPYC), summing to 5.0 min.", "Together these used 99 vCPU-minutes."]}}